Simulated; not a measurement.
{"material": "Au₉In₄ with Cu on 14 of 36 Au sites", "family": "alloyed compounds of solder joints and wire bonds", "design": {"compound": "Au9In4", "pad_additive": "Cu", "pad_percent": 40, "solder_additive": "none", "solder_percent": 10}, "formula": "Au11Cu7In8", "started_from": "a measured structure of the plain compound (Journal of the Less Common Metals, 1975; Crystallography Open Database 1510591)", "space_group_of_that_start": "P-43m", "method": "r²SCAN, at 0 K, with the cell and atoms relaxed and without spin–orbit coupling", "check_against_measurements": {"summary": "For plain compounds the change of volume passed its check against diffraction, where differences between two missed by 1.6 percentage points (root mean square, 106 crystals), or 2.1 for those of Fe and Co (19). So did an additive's effect on it in alloys without Fe or Co, missing by 0.8 in 10 series. The heat was compared with calorimetry on 52 crystals, and on 11 additions, whose effects it missed by 3.7 kJ for each mole of atoms, against a bar of 2.5, and the energy above rivals is unchecked.", "properties": {"change of volume": {"bar": "missed, with an error in an additive's effect of 1.01 percentage points in alloys with Fe or Co, the only ones that missed, against a bar of 1 and 1.7 for predicting no change", "least_change_taken_as_resolved": "2.2 percentage points"}, "heat of reaction": {"bar": "missed, with an error in a change of 11 kJ for each mole of atoms, against a bar of 8 and 27 for predicting no change", "least_change_taken_as_resolved": "11.1 kJ/mol of atoms"}}}, "warnings": "The compound is in the lowest of the ordered structures that were tried, which isn't always the one that is known, and it may form only when hot or under pressure. Most measured compounds of Cu, Ni, Fe and Co give out more heat than is calculated, so a positive heat needn't mean that one doesn't form. The rivals are the elements and a list of binary compounds, calculated in the same way, with no solid solutions or ternary compounds. Phonons aren't tested.", "volume_change_on_forming_from_the_solid_elements_percent": -6.93, "heat_of_formation_kJ_per_mole_of_atoms": -13.46, "energy_above_its_rivals_kJ_per_mole_of_atoms": 3.31, "rivals_lowest_mixture_by_shares_of_the_atoms": {"AuIn2": 0.462, "CuAu": 0.538}, "largest_move_of_an_atom_on_relaxing_angstrom": 0.7, "largest_strain_of_the_cells_shape_percent": 1.7, "passes_the_test_of_stability": false, "test_of_stability": "On relaxing, no atom moves by over 0.6 Å and the cell's shape strains by at most 12%. The crystal also lies at most 5 kJ for each mole of atoms above its rivals, or, if the compound without additives already lies above its own rivals, at most 5 kJ more than that.", "volume_cubic_angstrom_per_atom": 17.296, "density_g_per_cm3": 13.035, "structure_before_relaxing": {"cell_angstrom": [[6.8362, 3.9469, 5.5817], [-6.8362, 3.9469, 5.5817], [0.0, -7.8937, 5.5817]], "symbols": ["Au", "Au", "Au", "Au", "Au", "Au", "Au", "Cu", "Cu", "Cu", "Cu", "Cu", "Cu", "Cu", "Cu", "Cu", "Cu", "Cu", "Cu", "Cu", "Au", "Au", "Au", "Cu", "Au", "Au", "Au", "Au", "Au", "Au", "Au", "Au", "Au", "Au", "Au", "Au", "In", "In", "In", "In", "In", "In", "In", "In", "In", "In", "In", "In", "In", "In", "In", "In"], "fractional_positions": [[0.101, 0.101, 0.899], [0.101, 0.899, 0.101], [0.899, 0.101, 0.101], [0.899, 0.899, 0.899], [0.335, 0.335, 0.665], [0.335, 0.665, 0.335], [0.665, 0.335, 0.335], [0.665, 0.665, 0.665], [0.824, 0.824, 0.176], [0.824, 0.176, 0.824], [0.176, 0.824, 0.824], [0.176, 0.176, 0.176], [0.361, -0.0, 0.0], [-0.0, -0.0, 0.361], [0.639, -0.0, 0.0], [-0.0, -0.0, 0.639], [-0.0, 0.639, -0.0], [0.0, 0.361, 0.0], [0.134, 0.5, 0.5], [0.5, 0.5, 0.134], [0.866, 0.5, 0.5], [0.5, 0.5, 0.866], [0.5, 0.866, 0.5], [0.5, 0.134, 0.5], [0.186, 0.538, 0.814], [0.186, 0.462, 0.186], [0.814, 0.538, 0.186], [0.814, 0.462, 0.814], [0.538, 0.186, 0.814], [0.462, 0.814, 0.814], [0.538, 0.814, 0.186], [0.462, 0.186, 0.186], [0.186, 0.186, 0.462], [0.814, 0.186, 0.538], [0.814, 0.814, 0.462], [0.186, 0.814, 0.538], [0.613, 0.613, 0.387], [0.613, 0.387, 0.613], [0.387, 0.613, 0.613], [0.387, 0.387, 0.387], [0.307, 0.046, 0.693], [0.307, 0.954, 0.307], [0.693, 0.046, 0.307], [0.693, 0.954, 0.693], [0.046, 0.307, 0.693], [0.954, 0.693, 0.693], [0.046, 0.693, 0.307], [0.954, 0.307, 0.307], [0.307, 0.307, 0.954], [0.693, 0.307, 0.046], [0.693, 0.693, 0.954], [0.307, 0.693, 0.046]]}, "structure_after_relaxing": {"cell_angstrom": [[6.7688, 3.9079, 5.6669], [-6.7688, 3.9079, 5.6669], [-0.0, -7.8159, 5.6669]], "symbols": ["Au", "Au", "Au", "Au", "Au", "Au", "Au", "Cu", "Cu", "Cu", "Cu", "Cu", "Cu", "Cu", "Cu", "Cu", "Cu", "Cu", "Cu", "Cu", "Au", "Au", "Au", "Cu", "Au", "Au", "Au", "Au", "Au", "Au", "Au", "Au", "Au", "Au", "Au", "Au", "In", "In", "In", "In", "In", "In", "In", "In", "In", "In", "In", "In", "In", "In", "In", "In"], "fractional_positions": [[0.10745, 0.10745, 0.88613], [0.10745, 0.88613, 0.10745], [0.88613, 0.10745, 0.10745], [0.8991, 0.8991, 0.8991], [0.33168, 0.33168, 0.63799], [0.33168, 0.63799, 0.33168], [0.63799, 0.33168, 0.33168], [0.67002, 0.67002, 0.67002], [0.83096, 0.83096, 0.17738], [0.83096, 0.17738, 0.83096], [0.17738, 0.83096, 0.83096], [0.16559, 0.16559, 0.16558], [0.34378, -0.01065, -0.01065], [-0.01065, -0.01065, 0.34378], [0.64429, 0.00017, 0.00017], [0.00017, 0.00017, 0.64429], [0.00017, 0.64429, 0.00017], [-0.01065, 0.34378, -0.01065], [0.15669, 0.52838, 0.52838], [0.52838, 0.52838, 0.15669], [0.88654, 0.50278, 0.50278], [0.50278, 0.50278, 0.88654], [0.50278, 0.88654, 0.50278], [0.52838, 0.15669, 0.52838], [0.17885, 0.53684, 0.81945], [0.15556, 0.46232, 0.15556], [0.81945, 0.53684, 0.17885], [0.82183, 0.47419, 0.82183], [0.53684, 0.17885, 0.81945], [0.47419, 0.82183, 0.82183], [0.53684, 0.81945, 0.17885], [0.46232, 0.15556, 0.15556], [0.15556, 0.15556, 0.46232], [0.81945, 0.17885, 0.53684], [0.82183, 0.82183, 0.47419], [0.17885, 0.81945, 0.53684], [0.62879, 0.62879, 0.38953], [0.62879, 0.38953, 0.62879], [0.38953, 0.62879, 0.62879], [0.34555, 0.34555, 0.34555], [0.31273, 0.0351, 0.68602], [0.3024, 0.95565, 0.3024], [0.68602, 0.0351, 0.31273], [0.70166, 0.96529, 0.70166], [0.0351, 0.31273, 0.68602], [0.96529, 0.70166, 0.70166], [0.0351, 0.68602, 0.31273], [0.95565, 0.3024, 0.3024], [0.3024, 0.3024, 0.95565], [0.68602, 0.31273, 0.0351], [0.70166, 0.70166, 0.96529], [0.31273, 0.68602, 0.0351]]}, "additives_sites": "One ordered arrangement, the lowest that the learned potential PET-MAD found on relaxing candidates. It also gave the starting volume.", "unused_percentage": "Where the design's additive is \"none\", nothing is added, and the percentage beside it has no effect.", "run_times": ["search of arrangements with the learned potential PET-MAD (52 atoms): 1,277 s on 16 vCPUs (Intel Xeon).", "r²SCAN relaxation of the cell, 3 runs (52 atoms): 2,370 to 4,934 s each on 16 vCPUs (Intel Xeon).", "r²SCAN bands in the DFT code (52 atoms): 164 s on 16 vCPUs (Intel Xeon)."]}